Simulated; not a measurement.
{"subject": "Diffusion of one W adatom on one layer of pseudomorphic Mo on W(110)", "series": ["Adatoms on one layer of pseudomorphic Mo on W(110), in which the adatom changes", "W adatoms on W(110), with a pseudomorphic cap beneath them, in which the cap changes"], "substrate": "The cell has Mo₁₆W₄₈ and one adatom, in 10.95 × 10.95 Å at 109°, and is 22.2 Å high. It was cut from the bcc crystal (a = 3.162 Å in r²SCAN+rVV10), with close-packed rows along x, and its lowest 32 atoms are held. The added element's arrangement is a chosen model, begun on the sites that continue the metal's own stacking, and wasn't compared with others, such as mixed, clustered or misfitted ones. The clean slab was relaxed in each semilocal method, also from one random shake, which found nothing lower by over 0.02 eV. No other reconstruction was tried, whatever the real face does.", "method": {"r²SCAN+rVV10": "Plane-wave PAW in the DFT code, with a cutoff of 450 eV (the middle of a smooth one), 3 × 3 k-points centred on Γ, Gaussian smearing of 0.15 eV extrapolated to zero, and a dipole correction. Sites and saddles were run without spin, unless a test of each found a lower magnetic state. Each site and saddle is converged to 0.03 eV/Å on DFT's own forces, and each saddle's DFT curvature along its path is negative or nearly zero, unless a doubt says otherwise. Forces had an SCF tolerance of 1e-6 eV an atom, which is looser than the default. Each energy had the default, and the program's search for lower electronic states.", "PBEsol": "Converged in the same way at its own lattice constant (-0.2%), with a cutoff of 420 eV. Its points began at r²SCAN+rVV10's, and it had no search of its own for other sites or paths.", "RPBE": "Converged in the same way at its own lattice constant (+1.1%), with a cutoff of 420 eV. Its points began at r²SCAN+rVV10's, and it had no search of its own for other sites or paths.", "search": "The learned potential PET-MAD-S v1.6.0 and then PET-OMat-S v1.0.0, corrected to this case's 10 r²SCAN+rVV10 points, proposed the structures. From 6 unlike places it found 1 site and traced 2 paths between sites, and 2 exchanges with one surface atom, of which DFT followed the lowest if it came within about 0.6 eV of the hops. Every energy here is DFT's, but which sites a saddle joins, and the stability of each point in other directions, rest on that corrected potential. An exchange that DFT didn't follow can still end far below the adatom's lowest site.", "left_out": "The energies have no zero-point or thermal part, and no spin–orbit coupling. The cell is neutral, and the surface has no defects but those named."}, "known_errors": ["No measurement on a strained, capped, alloyed or partly covered metal was compared. Against 87 measured barriers on flat faces, mostly of metals, r²SCAN+rVV10's median error is 26% (0.08 eV), more often too high than too low, which misses our mark of 20%. Between cases that share an adatom or a substrate and differ by over 0.1 eV, it has the right order in 169 of 186 pairs, with a mean error of 47% of the mean difference. The measurements have errors too, and those of different laboratories sometimes differ severalfold. On the 67 that all three have, the median errors are 25% in r²SCAN+rVV10, 26% in PBEsol and 19% in RPBE.", "Against 26 measured adsorption energies of metal atoms, nearly all on metals, r²SCAN+rVV10's median error is 26% (0.53 eV; always guessing the measured median gives 15%), and it binds too strongly in 21. That misses our mark of 10%.", "A harder search from other starts, begun on another potential, was made for 24 random cases of this sort. It changed none of 31 barriers by over 0.03 eV, and 2 more had a value in only one of the searches. Rearranged structures are only met by chance, and it met one over 0.1 eV below the usual search's lowest in 1 of those cases. In one its lowest site was 1.6 eV (20%) higher.", "In 15 random cases on flat metals, two more layers with a finer k-mesh and more vacuum changed barriers by a mean of 0.01 eV (2% of their mean size) and at most 0.03 eV, and adsorption energies by a mean of 0.04 eV (1% or less of their mean size) and at most 0.14 eV. In 1 case the larger cell gave no barrier. In one more the two cells' lowest sites were unlike structures, 2.8 eV apart.", "In 11 random cases on flat metals, a wider cell changed barriers by a mean of 0.01 eV (3% of their mean size) and at most 0.07 eV, and adsorption energies by a mean of 0.04 eV (1% of their mean size) and at most 0.11 eV. In one more the two cells' lowest sites were unlike structures, 1.1 eV apart."], "meanings": "An adsorption energy is from the clean slab and the free atom, and is negative where the atom binds. A barrier for hopping is the highest saddle on the lowest route that was found from the adatom's lowest site to a copy of it, less that site's energy. A structure counts as rearranged, and not as a site, if an atom of the slab has left its place, or if the adatom lies over 2 Å below where it would touch the slab from above (by covalent radii).", "energies_eV": {"barrier for hopping, in the easiest direction": {"r²SCAN+rVV10": 0.75, "PBEsol": 0.747, "RPBE": 0.713}, "adsorption energy": {"r²SCAN+rVV10": -6.464, "PBEsol": -7.31, "RPBE": -6.053}}, "agreement_between_methods": ["The barrier for hopping spans 0.037 eV among these 3 methods, or 5% of their mean size.", "The adsorption energy spans 1.257 eV among these 3 methods, or 19% of their mean size.", "They agree on the sign of each energy that more than one of them gives."], "rates_per_second": {"about": "At 25, 100, 250 and 400 °C, for crossing one copy of that saddle from the site that its barrier counts from, by transition-state theory with no tunnelling or recrossing. Every method takes r²SCAN+rVV10's prefactors, which treat the adatom alone, on a held slab, as a quantum harmonic oscillator. The prefactors haven't been checked against measurements, and an error of 0.1 eV in a barrier changes a rate 49-fold at 25 °C and 5.6-fold at 400 °C.", "hopping, in the easiest direction": {"prefactor": "1.5e12, 1.5e12, 1.5e12, 1.5e12 (from vibrations of 1.4, 3.4 and 5.5 THz at the site, and 3.1 and 5.5 THz across the saddle)", "r²SCAN+rVV10": "3.1e-1, 1.1e2, 8.9e4, 3.6e6", "PBEsol": "3.5e-1, 1.2e2, 9.5e4, 3.8e6", "RPBE": "1.3e0, 3.5e2, 2.0e5, 6.8e6", "fastest_over_slowest": "4.2, 3.2, 2.3, 1.9"}}, "routes_in_r²SCAN+rVV10": {"barrier for hopping, in the easiest direction": "Routes of this height span the whole plane. On the corrected potential one of them has 1 move, of 2.7 Å, and advances by (2.7, 0.0) Å."}, "sites_and_saddles_in_r²SCAN+rVV10": {"lowest site": {"place": "a long bridge (the lattice's own site)", "nearest_neighbours_A": "2 Mo at 2.40, 2 Mo at 2.77", "height_over_the_clean_slab's_outermost_atom_A": 1.8, "most_displaced_atom_of_the_slab": "Mo, by 0.12 Å", "adatom's_Bader_charge_e": -0.22, "adatom's_Hirshfeld_moment_muB": 0.0, "change_in_the_work_function_eV": -0.4, "atoms_around_the_adatom_A": "W 0.00 0.00 0.00; Mo 0.92 1.30 -1.80; Mo -0.92 -1.30 -1.80; Mo 1.79 -1.27 -1.69; Mo -1.79 1.27 -1.69; W 0.00 0.00 -3.97"}, "saddle of the hop": {"energy_over_the_lowest_site_eV": 0.75, "place": "a short bridge", "nearest_neighbours_A": "2 Mo at 2.35", "height_over_the_clean_slab's_outermost_atom_A": 1.83, "most_displaced_atom_of_the_slab": "Mo, by 0.12 Å", "adatom's_Bader_charge_e": -0.19, "adatom's_Hirshfeld_moment_muB": 0.0, "change_in_the_work_function_eV": -0.33, "adatom's_rough_share_of_the_motion_along_the_path": 0.94, "atoms_around_the_adatom_A": "W 0.00 0.00 0.00; Mo 0.49 -1.39 -1.83; Mo -0.49 1.39 -1.83; Mo -2.22 -1.23 -1.75; Mo 2.22 1.23 -1.75; Mo -3.21 1.32 -1.79; Mo 3.21 -1.32 -1.79"}}, "clean_surface": {"work_function_eV": {"r²SCAN+rVV10": 4.69, "PBEsol": 4.65, "RPBE": 4.37}, "top_layer's_d_band_centre_from_the_Fermi_level_eV": {"r²SCAN+rVV10": {"Mo": -0.21}}}, "free_atom": {"moment_muB": {"r²SCAN+rVV10": 6.0, "PBEsol": 6.0, "RPBE": 6.0}, "note": "Each is that method's lowest state, while the real atom has 4 unpaired electrons (by ASE's table)."}, "run_times": ["r²SCAN+rVV10 relaxation of a bulk metal in the DFT code (1 atoms): 9 s on 8 vCPUs (AMD EPYC).", "r²SCAN+rVV10 relaxation of a clean slab (64 atoms): 373 s on 16 vCPUs (AMD EPYC).", "search for sites and paths on the learned potential PET-MAD-S v1.6.0 (65 atoms): 143 s on 8 vCPUs (AMD EPYC).", "r²SCAN+rVV10 single points that steer the search in the DFT code, 3 runs (65 atoms): 41 to 217 s each on 16 vCPUs (AMD EPYC, Intel Xeon).", "search for sites and paths on the learned potential PET-OMat-S v1.0.0, corrected to the DFT points so far, 3 runs (65 atoms): 73 to 262 s each on 8 vCPUs (AMD EPYC, Intel Xeon).", "r²SCAN+rVV10 points that settle a minimum, and its search for lower states, in the DFT code (65 atoms): 1,181 s on 16 vCPUs (AMD EPYC).", "r²SCAN+rVV10 points that settle a saddle, and its search for lower states, in the DFT code (65 atoms): 439 s on 16 vCPUs (AMD EPYC).", "r²SCAN+rVV10 single point of a clean slab, with the search for lower states, in the DFT code (64 atoms): 505 s on 16 vCPUs (Intel Xeon).", "r²SCAN+rVV10 states of a free atom in the DFT code (1 atoms): 31 s on 8 vCPUs (AMD EPYC).", "r²SCAN+rVV10 single points for the adatom's vibrations in the DFT code, 2 runs (65 atoms): 360 to 423 s each on 16 vCPUs (Intel Xeon, Intel Xeon 6975P-C).", "PBEsol relaxation of a bulk metal in the DFT code (1 atoms): 8 s on 8 vCPUs (AMD EPYC).", "PBEsol relaxation of a clean slab, 2 runs (64 atoms): 18 to 190 s each on 16 vCPUs (AMD EPYC).", "PBEsol single point of a clean slab, with the search for lower states, in the DFT code (64 atoms): 318 s on 16 vCPUs (AMD EPYC).", "PBEsol states of a free atom in the DFT code (1 atoms): 13 s on 8 vCPUs (AMD EPYC).", "PBEsol points that settle a minimum, and its search for lower states, in the DFT code (65 atoms): 282 s on 16 vCPUs (Intel Xeon 6975P-C).", "PBEsol points that settle a saddle, and its search for lower states, in the DFT code (65 atoms): 588 s on 16 vCPUs (Intel Xeon).", "RPBE relaxation of a bulk metal in the DFT code (1 atoms): 7 s on 8 vCPUs (AMD EPYC).", "RPBE relaxation of a clean slab, 2 runs (64 atoms): 24 to 207 s each on 16 vCPUs (AMD EPYC).", "RPBE single point of a clean slab, with the search for lower states, in the DFT code (64 atoms): 479 s on 16 vCPUs (Intel Xeon).", "RPBE states of a free atom in the DFT code (1 atoms): 13 s on 8 vCPUs (AMD EPYC).", "RPBE points that settle a minimum, and its search for lower states, in the DFT code (65 atoms): 515 s on 16 vCPUs (Intel Xeon).", "RPBE points that settle a saddle, and its search for lower states, in the DFT code (65 atoms): 691 s on 16 vCPUs (Intel Xeon)."]}